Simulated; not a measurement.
{"formula": "Rb2Pd3Se4", "space_group": "Fddd", "property": "large polarons", "method": {"name": "r²SCAN+rVV10, by Fröhlich's model and Feynman's solution of it, from the band masses, the Born charges and the vibrations at Γ, with the response to a field in r²SCAN", "program": "dft", "known_error": "In our tests on six simple semiconductors and halides, the electrons' coupling lay within 20% of the value that follows from measurements in five (listed by Devreese, arXiv:cond-mat/0004497) and was half of it in CuCl (whose measured phonon we took from memory), and holes, edges of d or f bands and compounds of Pb, Bi or Po weren't tested."}, "notes": ["Spin–orbit coupling is left out. Where an edge is made of the levels of Se, other than s levels, it can change that carrier's mass severalfold, and the other values change with the mass.", "Masses are in electron masses, at the polar phonons' energy from each band edge, and α is the Fröhlich coupling. The model leaves out short-range forces, which can trap a carrier whatever its α.", "Here k is in the reciprocal vectors of the cell that is given."], "caution": "Some of these results are doubtful; see the notes after them.", "values": {"electron_frohlich_coupling": 1.29, "electron_polaron_binding_meV": 15, "electron_polaron_mass_m_e": 1.0, "hole_frohlich_coupling": 1.78, "hole_polaron_binding_meV": 21, "hole_polaron_mass_m_e": 2.1, "mean_longitudinal_polar_phonon_meV": 11}, "structure": {"origin_choice": 2, "cell": {"a": 6.36, "b": 11.051, "c": 26.861}, "sites": [["Rb", "16g", 0.125, 0.125, 0.5502], ["Pd", "8a", 0.125, 0.125, 0.125], ["Pd", "16g", 0.125, 0.125, 0.3746], ["Se", "32h", 0.1217, 0.2914, 0.0637]], "relaxed_in": "r²SCAN+rVV10", "starting_structure": "a calculated one from the Materials Project"}, "ground_state": {"method": "r²SCAN+rVV10", "program": "dft", "energy_above_hull_meV_per_atom": 0, "magnetic_order": "none"}, "notes_on_the_results": {"notes": ["ε∞ is 7.19 and ε₀ is 9.93, and 1/ε∞ − 1/ε₀, as a mean over directions, is 0.0389. The longitudinal polar modes that screen most lie between 10 and 28 meV.", "Electrons, at a point near k = (0.25, 0.62, 0): the conductivity mass is 0.78, and α uses ⟨√m⟩² = 0.91. Summed over the polar modes, α is 1.29, and with a mean phonon of 11 meV the length √(ħ/2mω) is 19.1 Å. The polaron is bound by 15.0 meV, and its mass is 1.0. With the band's anisotropy, the coupling adds to the polaron's mass, to first order, as α = 1.51 would in a round band. By direction and band, the masses run from about 0.48 to 3.1 or more, so one mass stands for them only roughly.", "Holes, at a point near k = (0.67, 0, 0): the conductivity mass is 1.5, and α uses ⟨√m⟩² = 1.6. Summed over the polar modes, α is 1.78, and with a mean phonon of 11 meV the length √(ħ/2mω) is 14.4 Å. The polaron is bound by 20.9 meV, and its mass is 2.1. With the band's anisotropy, the coupling adds to the polaron's mass, to first order, as α = 1.98 would in a round band. By direction and band, the masses run from about 0.92 to 5.2 or more, so one mass stands for them only roughly.", "Each band within 0.12 eV of an edge is calculated out to 0.4 Å⁻¹ from it, and interpolated smoothly between the calculated directions. The conductivity mass is from the carriers' mean squared speed in those bands, by Boltzmann's weights. Their kT is set to two fifths of the phonons' energy, so that a parabolic band's current would be carried at that energy.", "For the coupling and the range of masses, a band is taken as a parabola in each direction, which understates α and the polaron's mass where it flattens further out. Where it doesn't reach the phonons' energy, the parabola is fitted where it comes nearest to that, and is rough. In the coupling, a split-off band counts by its Boltzmann factor at 300 K, or is left out if it's over 0.04 eV away and flat in some direction. A polaron's mass is the conductivity mass times the factor that Feynman's whole solution gives for the ellipsoid that best fits its band.", "The lowest vibration at Γ, at 20 cm⁻¹, is too near zero to tell whether the crystal would distort.", "With so narrow a calculated gap, ε∞ and a light band's mass can be far off, and the polarons' values with them.", "The remaining notes are on the crystal's structure and ground state.", "At its size, the gap in r²SCAN+rVV10 is typically 20 to 40% too narrow, by our tests, and can be under half the real one."]}, "run_times": {"this_property": ["r²SCAN+rVV10 finite-difference Γ-point phonons with their ground state (18 atoms, 75 k-points): 8.2 min on 16 vCPUs (Intel Xeon).", "r²SCAN DFPT permittivity and Born charges with their ground state (18 atoms, 75 k-points, further k-points of its own for the field's response): 32 s on 16 vCPUs (AMD EPYC).", "r²SCAN+rVV10 single point with band energies, 2 runs (18 atoms, 20 k-points): 31 s (bands at 99 k-points) and 58 s (bands at 197 k-points) on 16 vCPUs (Intel Xeon).", "r²SCAN+rVV10 single point with band energies, 2 runs (18 atoms, 20 k-points, bands at 1 k-point): 17 to 18 s each on 4 vCPUs (Intel Xeon).", "Together these used 2.8 vCPU-hours."]}}